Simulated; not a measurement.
{"formula": "NaCu(SO4)2", "space_group": "C2/m", "property": "effective masses", "method": {"name": "r²SCAN without spin–orbit coupling or phonons, as the bare bands' conductivity masses, averaged over each edge's carriers at 300 K", "program": "The DFT code and BoltzTraP2 26.3.1"}, "notes": ["A carrier's mass is the harmonic mean over directions.", "The distance to the next band is the least at one k-point, among the states within 0.1 eV of the edge.", "The masses are averaged over magnetic domains.", "The moments are held in their order, which a real crystal may have lost at 300 K. Another order, even of nearly the same energy, can halve or double a heavy mass.", "The remaining notes are on the crystal's structure and ground state.", "r²SCAN can choose the wrong magnetic order, or give one to a crystal that really has none."], "caution": "Some of these results are doubtful; see the notes after them.", "values": {"electron_mass_mₑ": 5.6, "electron_masses_by_direction_mₑ": {"at 3° from a": 3.7, "along b": 4.4, "at 3° from the normal to the ab plane": 28}, "electron_density_of_states_mass_mₑ": 7.0, "effective_density_of_conduction_states_at_300_K_per_cm3": 4.6e+20, "distance_to_the_next_conduction_band_of_its_spin_eV": 0.07, "hole_mass_mₑ": 2.8, "hole_masses_by_direction_mₑ": {"along b": 1.7, "at 3° from [10−1]": 2.3, "at 3° from [101]": 12}, "hole_density_of_states_mass_mₑ": 3.3, "effective_density_of_valence_states_at_300_K_per_cm3": 1.5e+20, "distance_to_the_next_valence_band_of_its_spin_eV": 0.11}, "structure": {"cell": {"a": 7.851, "b": 5.158, "c": 7.026, "beta": 92.77}, "sites": [["Na", "2a", 0, 0, 0], ["Cu", "2c", 0, 0, 0.5], ["S", "4i", 0.3647, 0, 0.7164], ["O", "4i", 0.246, 0, 0.5469], ["O", "4i", 0.2857, 0, 0.8977], ["O", "8j", 0.0238, 0.2644, 0.294]], "relaxed_in": "r²SCAN", "starting_structure": "a calculated one, made by putting other elements into a structure from the Materials Project or the Crystallography Open Database and relaxing it with the learned potential PET-OMat"}, "ground_state": {"method": "r²SCAN", "program": "dft", "energy_above_hull_meV_per_atom": 27, "magnetic_order": "antiferromagnetic"}, "notes_on_the_results": {"notes": ["The gap of these bands, 0.69 eV, is well under HSE06's, 1.74, but HSE06 can overstate the gaps of such compounds, so either may be the nearer.", "The magnetic cell is twice as large as the crystal's primitive cell. That folds the bands, so the next band can be the same one, brought from another wavevector.", "The remaining notes are on the crystal's structure and ground state.", "Without a U, the gap in r²SCAN of a compound with moments on an open d shell can be several times too narrow."], "on_the_method": {"known_error": "We have no test on magnets or on bands as narrow as its electrons', whose masses depend strongly on the functional, and whose real carriers often hop as small polarons."}}, "run_times": {"this_property": ["r²SCAN single point with band energies, 5 runs (24 atoms, 160 k-points, spin-polarised): from 29 s (bands at 34 k-points) to 67 s (bands at 320 k-points) on 16 vCPUs (Intel Xeon), summing to 4.3 min.", "BoltzTraP2, band interpolation and Boltzmann transport (24 atoms, 16 bands, 406 irreducible k-points): 18 s on 4 vCPUs (AMD EPYC).", "Together these used 70 vCPU-minutes."]}}